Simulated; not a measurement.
{"formula": "NbZn2", "space_group": "P6_3/mmc", "property": "relaxed structure and formation energy", "method": {"name": "r²SCAN", "program": "dft", "known_error": "On alloys and other crystals with few anions or none in our tests, it missed measured formation enthalpies by 0.05 eV per atom and volumes by 1.5% on average. Its competing phases and elements may have used one too. Put on one zero, their energies agreed within 0.13 meV per atom in nine of ten, but about one magnetic run in fifty ended in another state."}, "notes": ["A learned potential took the relaxation's first steps, and DFT finished it. No distortion of lower symmetry was looked for, except any that an order of spins or orbitals brings, so the crystal may be unstable against one.", "The hull is built from a list of measured and predicted phases of these elements, in the same method. Most of those were relaxed by a learned potential and then loosely by DFT, which in a few left the potential's cell as it was.", "In our tests the cohesive energies of 22 transition metals missed by 0.4 eV per atom on average, and a compound carries its elements' errors in proportion.", "The states at the Fermi level are averaged over about 0.1 eV.", "A label such as Nb1 counts that element's sites, in the structure's order.", "The formation energy is relative to bcc Nb and hcp Zn."], "values": {"formation_energy_eV_per_atom": -0.232, "energy_above_hull_meV_per_atom": 0, "cohesive_energy_eV_per_atom": 3.36, "band_gap_eV": 0.0, "states_at_fermi_level_per_eV_per_atom": 0.28, "unenhanced_sommerfeld_coefficient_mJ_per_K2_per_mol_of_atoms": 0.66, "density_g_per_cm3": 8.4, "volume_Å3_per_atom": 14.74, "magnetic_order": "none", "dimensions_of_bonding": 3, "is_polar": false, "nearest_neighbours_Å": {"Zn–Zn": 2.42, "Nb–Zn": 2.91}, "neighbours": {"Nb1": "12 Zn (6 at 2.91, 3 at 2.93 and 3 at 2.96 Å) and 4 Nb (1 at 2.95 and 3 at 3.09 Å)", "Nb2": "12 Zn (9 at 2.93 and 3 at 2.94 Å) and 4 Nb (1 at 3.02 and 3 at 3.09 Å)", "Zn1": "6 Zn (3 at 2.50 and 3 at 2.52 Å) and 6 Nb (3 at 2.94 and 3 at 2.96 Å) [icosahedron]", "Zn2": "6 Zn (4 at 2.51 and 2 at 2.52 Å) and 6 Nb (4 at 2.91 and 2 at 2.93 Å) [icosahedron]", "Zn3": "6 Zn (2 at 2.42, 2 at 2.50 and 2 at 2.60 Å) and 6 Nb at 2.93 Å [icosahedron]"}, "lowest_mixture_of_other_formulas": [{"formula": "NbZn3", "space_group": "Pm-3m", "share_of_atoms": 0.606, "formation_energy_eV_per_atom": -0.203, "structure_is_from": "the Materials Project"}, {"formula": "Nb6Zn7", "space_group": "R-3m", "share_of_atoms": 0.394, "formation_energy_eV_per_atom": -0.204, "structure_is_from": "the Materials Project"}], "energy_above_that_mixture_meV_per_atom": -28}, "measured": ["Measured at an unlisted temperature: a = 5.050 Å and c = 16.320 Å (Vold, Acta Crystallographica 14, 1289, 1961; COD 2310258). The relaxed volume is 1.9% smaller. In the measured cell, the relaxed fractional coordinates put every atom within 0.10 Å of its measured place.", "Measured: volume 15.02 Å³/atom (diffraction)."], "structure": {"cell": {"a": 5.018, "c": 16.219}, "sites": [["Nb", "4e", 0, 0, 0.0909], ["Nb", "4f", "1/3", "2/3", 0.1568], ["Zn", "4f", "1/3", "2/3", 0.6268], ["Zn", "6g", 0.5, 0, 0], ["Zn", "6h", 0.8393, 0.6786, 0.25]], "relaxed_in": "r²SCAN", "before_relaxation": {"source": "a measured one from the Crystallography Open Database", "space_group": "P6_3/mmc", "cell": {"a": 5.05, "c": 16.32}, "sites": [["Nb", "4e", 0, 0, 0.092], ["Nb", "4f", "1/3", "2/3", 0.1592], ["Zn", "4f", "1/3", "2/3", 0.622], ["Zn", "6g", 0.5, 0, 0], ["Zn", "6h", 0.8283, 0.6566, 0.25]]}}, "notes_on_the_results": {"notes": ["Another structure of this formula, one built by analogy with a form of NbBe₂, in space group Fd-3m, is level with the crystal, and has nearly the same volume.", "The relaxed crystal is itself among the listed phases, one from the Materials Project, and the Materials Project or the COD lists a sample in its space group.", "No lower state came from starting with parallel spins."]}, "run_times": {"relaxation_and_ground_state": ["The learned potential PET-MAD, first guess at the structure, which DFT may not use (24 atoms): 10 s on 4 vCPUs (Intel Xeon).", "r²SCAN single point, 2 runs (24 atoms): 15 s (147 k-points, light settings) and 31 s (50 k-points, spin-polarised) on 4 vCPUs (AMD EPYC).", "r²SCAN single point, 3 runs (24 atoms): from 11 s (300 k-points) to 14 s (147 k-points, spin-polarised, light settings) on 16 vCPUs (AMD EPYC), summing to 36 s.", "r²SCAN relaxation (24 atoms, 192 k-points, 5 steps): 19 s on 16 vCPUs (AMD EPYC).", "r²SCAN single point with band energies (24 atoms, 192 k-points, bands at 78 k-points): 21 s on 16 vCPUs (AMD EPYC).", "Together these used 24 vCPU-minutes."]}}